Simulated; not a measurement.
{"formula": "Co2RhS4", "space_group": "Imma", "property": "band gap", "method": {"name": "HSE06, without phonons or spin–orbit coupling", "program": "dft", "known_error": "In our tests on 44 magnetic insulators of 3d metals, HSE06 missed the measured gap, mostly an edge of absorption, by 0.7 eV on average, and was usually too wide."}, "notes": ["HSE06 can open a false gap in a magnetic chalcogenide, pnictide or intermetallic compound of V, Cr, Fe, Co or Ni that is really a metal, or make a real gap far too wide: in one of our tests three times the measured one.", "Coordinates of k are in the reciprocal axes of the conventional cell.", "The remaining notes are on the crystal's structure and ground state.", "r²SCAN's large moments can open a gap in a chalcogenide or pnictide of Fe, Co or Ni that is really a metal, as FeSe is, though a real gap may also be over twice as wide.", "r²SCAN can choose the wrong magnetic order, or give one to a crystal that really has none."], "values": {"band_gap_eV": 1.48, "gap_type": "indirect", "valence_top_at": "zone-boundary point k = (0, 0.5, 0.5)", "conduction_bottom_at": "zone-boundary point k = (0, 0, 1)", "least_direct_gap_eV": 1.51, "least_direct_gap_at": "zone-boundary point k = (0, 0, 1)"}, "structure": {"cell": {"a": 6.781, "b": 6.86, "c": 9.65}, "sites": [["Co", "4c", 0.25, 0.25, 0.25], ["Co", "4e", 0, 0.25, 0.6252], ["Rh", "4a", 0, 0, 0], ["S", "8h", 0, 0.027, 0.2439], ["S", "8i", 0.2357, 0.25, 0.0153]], "relaxed_in": "r²SCAN", "starting_structure": "a calculated one from the Materials Project"}, "ground_state": {"method": "r²SCAN", "program": "dft", "energy_above_hull_meV_per_atom": 6, "band_gap_eV": 0.4, "magnetic_order": "antiferromagnetic"}, "run_times": {"this_property": ["HSE06 single point with band energies (14 atoms, 3×3×3 k-mesh, bands at 7 k-points, spin-polarised): 46 s on 16 vCPUs (AMD EPYC)."]}}